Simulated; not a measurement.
{"formula": "NaCa2InF8", "space_group": "Pmmm", "property": "orbital make-up of the electronic states", "method": {"name": "r²SCAN, with Löwdin's projections of the states", "program": "our DFT code", "known_error": "In our tests on 61 crystals, our DFT code and VASP agreed within 0.05 eV on a centre and 1 point on a share nine times in ten, but another choice of orbitals often changes a share by 10 to 60% of itself, and typically moves a centre by 0.1 eV, or by 0.3 for an early metal's d and 0.7 for a metal's p."}, "notes": ["Our DFT code projects the states on free atoms' orbitals, made orthogonal by Löwdin's method, and our own script averages over energy, so counts and shares are approximate.", "A shell's centre is the mean energy of the middle 80% of its filled states, over all its element's atoms, and its marks are the means around their 10% and 90% points. Its count includes its share of the bonds, so a formally empty shell has one too.", "What a shell has below the lowest energy that is counted, as in the 2s bands of N, O and F, is left out, so its count can be short.", "Energies are from the valence-band top, and states are counted down to −12 eV, or −17 for In 5s. A shell may have gaps between its marks, so its centre is a mean and needn't be a level. Weight in a distant band can pull a mark far out, and the centre too.", "The shares of the highest filled and the lowest empty state are means over any states that are degenerate with them. Those within 0.3 eV can differ, since a flatter band nearby can outweigh that state.", "The rest of the states lies in shells that aren't named, such as most elements' outer s, or in no orbital, as between the atoms. At the lowest empty state it is so large that the named shells are a poor description. Most metals' empty p shells aren't projected on, so their neighbours' counts and shares take in part of that weight.", "The empty d shell of Ca is projected on for the shares, and not for the counts.", "The d shell of Ca is wide enough to take in part of the neighbours' states, so its weight in the filled states can be too high.", "These states are calculated without spin–orbit coupling, which would split In 5p.", "The remaining notes are on the crystal's structure and ground state.", "The gap of a halide in r²SCAN is typically 25 to 35% too narrow, by our tests."], "structure": {"cell": {"a": 3.839, "b": 5.358, "c": 7.571}, "sites": [["Na", "1a", 0, 0, 0], ["Ca", "2t", 0.5, 0.5, 0.2387], ["In", "1c", 0, 0, 0.5], ["F", "2o", 0.5, 0.2556, 0], ["F", "2p", 0.5, 0.231, 0.5], ["F", "4u", 0, 0.2468, 0.2786]], "relaxed_in": "r²SCAN", "starting_structure": "a calculated one from the Alexandria database"}, "values": {"filled_shells": {"In 5s": {"electrons_per_atom": 0.4, "centre_eV": -5.13, "lower_mark_eV": -5.5, "upper_mark_eV": -4.4}, "In 5p": {"electrons_per_atom": 0.5, "centre_eV": -3.65, "lower_mark_eV": -4.1, "upper_mark_eV": -2.5}, "F 2p": {"electrons_per_atom": 5.7, "centre_eV": -2.03, "lower_mark_eV": -3.7, "upper_mark_eV": -0.8}}, "shares_within_0.3_eV_of_the_valence_band_top_percent": {"F 2p": 98, "Ca 3d": 1, "the rest": 1}, "shares_within_0.3_eV_of_the_conduction_band_bottom_percent": {"In 5s": 48, "F 2p": 15, "Ca 3d": 1, "In 5p": 1, "the rest": 36}, "shares_of_the_highest_filled_state_percent": {"F 2p": 98, "Ca 3d": 1, "the rest": 1}, "shares_of_the_lowest_empty_state_percent": {"In 5s": 45, "F 2p": 12, "Ca 3d": 1, "the rest": 42}}, "ground_state": {"method": "r²SCAN", "program": "our DFT code", "energy_above_hull_meV_per_atom": 30, "magnetic_order": "none"}, "run_times": {"this_property": ["Our DFT code, r²SCAN single point with density of states, 2 runs (12 atoms, 140 k-points, 1,320-point k-mesh for the density of states): 21 to 25 s each on 16 vCPUs (Intel Xeon).", "Of these, the runs added for the analysis of the shells (methods run: r²SCAN) used 6.7 vCPU-minutes.", "Of these, the runs added for the analysis of the band edges (methods run: r²SCAN) used 5.6 vCPU-minutes.", "A calculation may also rest on runs that weren't added for it."]}}